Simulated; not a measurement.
{"formula": "C7H3CdNO4", "space_group": "P2_1/c", "property": "refractive index and optical absorption", "method": {"name": "r²SCAN+rVV10 by independent particles, moved to HSE06's gap, without excitons, local fields, phonons or spin–orbit coupling", "program": "dft", "known_error": "In our tests on 54 crystals with direct gaps over 1.2 eV, it missed the refractive index measured below the gap by 3% on average, while Abbe numbers were about a quarter too high, and absorption near the edge was often only half the measured."}, "notes": ["Local fields would lower the index and the absorption most for light polarised perpendicular to its layers. In our tests on four layered semiconductors, that index less the one within the layers was 0.2 to 0.6 too high, so a large birefringence may be half the real one, and a small one many times too small or of the wrong sign.", "Coordinates of k are in the reciprocal axes of the conventional cell.", "The remaining notes are on the crystal's structure and ground state.", "The gap in r²SCAN+rVV10 is typically 20 to 30% too narrow, by our tests."], "structure": {"cell": {"a": 10.737, "b": 7.874, "c": 8.541, "beta": 113.14}, "sites": [["Cd", "4e", 0.1383, 0.1318, 0.4642], ["C", "4e", 0.0831, 0.7398, 0.4016], ["C", "4e", 0.2173, 0.7377, 0.8858], ["C", "4e", 0.2546, 0.0571, 0.869], ["C", "4e", 0.2923, 0.626, 0.3652], ["C", "4e", 0.3642, 0.5429, 0.8476], ["C", "4e", 0.4109, 0.6622, 0.3424], ["C", "4e", 0.4469, 0.6713, 0.831], ["O", "4e", 0.0061, 0.6249, 0.3193], ["O", "4e", 0.059, 0.6524, 0.9967], ["O", "4e", 0.2271, 0.107, 0.9912], ["O", "4e", 0.2618, 0.1516, 0.7537], ["N", "4e", 0.2555, 0.576, 0.8814], ["H", "4e", 0.3838, 0.0903, 0.3351], ["H", "4e", 0.4748, 0.5594, 0.334], ["H", "4e", 0.461, 0.1433, 0.6876]], "relaxed_in": "r²SCAN+rVV10", "starting_structure": "a measured one from the Crystallography Open Database"}, "values": {"refractive_index_at_long_wavelengths": 1.82, "electronic_permittivity": 3.31, "refractive_index_at_589_nm": 1.86, "refractive_index_at_589_nm_by_polarisation": {"at 41° from c": 1.65, "at 18° from a": 1.96, "along b": 1.96}, "birefringence_at_long_wavelengths": 0.28, "birefringence_at_589_nm": 0.31, "abbe_number": 26, "onset_of_direct_absorption_at_1_per_μm_eV": 4.54, "onset_above_band_gap_eV": 0.08, "onset_of_direct_absorption_at_10_per_μm_eV": 4.63, "direct_absorption_at_589_nm_per_μm": 0, "efficiency_of_an_ideal_solar_cell_0.5_μm_thick_by_direct_absorption_percent": 0.0}, "ground_state": {"method": "r²SCAN+rVV10", "program": "dft", "energy_above_hull_meV_per_atom": 211, "magnetic_order": "none"}, "notes_on_the_results": {"notes": ["Every transition is moved up by 1.09 eV, which makes the least direct gap 4.53 eV, as in HSE06. The band gap in HSE06 is 4.47 eV, and without phonons nothing is absorbed between the two.", "The transition across r²SCAN+rVV10's least direct gap, at a point near k = (0.02, 0.36, −0.03), is weak: its Kane energy 2|p|²/m is 0.04 eV, as a mean over polarisations. The first transition at that point whose mean Kane energy is 1 eV or more lies 1.29 eV higher. But absorption is strong just above that gap, so the transition across the least direct gap doesn't describe the edge.", "Some polarisation reaches 1 per μm at 4.53 eV, and at 4.69 eV all of them do, a spread of 0.15 eV. The first polarisation lies along b and the last nearly perpendicular to the ab plane, 90° apart.", "Up to 12 eV, the mean ε₂, smoothed by 0.1 eV, has peaks of 3.0 at 5.9 eV, 3.4 at 6.6 eV and 2.6 at 8.0 eV.", "The onsets share the error of HSE06's gap. In our tests on crystals other than halides to which it gave 4 to 6 eV, HSE06 missed 14 measured band gaps by 0.4 eV on average, nearly always too narrow, and 28 edges of absorption by as much, either way."]}, "run_times": {"this_property": ["HSE06 single point with band energies (64 atoms, 12 k-points, bands at 9 k-points): 48 s on 32 vCPUs (AMD EPYC).", "r²SCAN+rVV10 single point with independent-particle optics (64 atoms, 30 k-points, 318 bands, k·p interpolation between the k-points): 58 s on 16 vCPUs (AMD EPYC).", "r²SCAN+rVV10 single point with independent-particle optics (64 atoms, 30 k-points, 1 k-point for the optics, 91 empty bands): 38 s on 16 vCPUs (AMD EPYC).", "Together these used 51 vCPU-minutes."]}}